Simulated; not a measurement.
{"formula": "MgAg3Zn4", "space_group": "Immm", "property": "surface energy and work function", "of": {"face": "(1 1 4)", "termination": "MgAg3Zn4, with MgAg3Zn4 at 2.30 Å beneath it as cut"}, "method": {"name": "r²SCAN on a slab", "program": "dft", "known_error": "In our r²SCAN tests, work functions were 0.2 eV too low on average and up to 0.7 (37 faces of 16 crystals), and five elements' mean surface energies within 21% of measurement; compounds' are untested."}, "notes": ["The surface stress is rough: in our test on one face of a metal, it went from 0.8 to 1.9 N/m with the mesh and the thickness.", "The cut breaks 18.2 Ag–Zn (2.72 to 2.89 Å), 10.9 Zn–Zn (2.73 to 2.80 Å), 7.3 Mg–Ag (2.80 to 2.88 Å), 3.6 Ag–Ag (2.91 Å) and 3.6 Mg–Zn (2.92 Å) bonds per nm², for the two new faces together.", "The slab is bare and stoichiometric. A learned potential (PET-OMat) chose its cut and starting positions, from which r²SCAN relaxed it. A reconstruction may have been missed, and no other thickness was tried."], "structure": {"cell": {"a": 3.931, "b": 4.001, "c": 16.019}, "sites": [["Mg", "2a", 0, 0, 0], ["Ag", "2c", 0.5, 0.5, 0], ["Ag", "4j", 0.5, 0, 0.1316], ["Zn", "4i", 0, 0, 0.2494], ["Zn", "4j", 0.5, 0, 0.3674]], "relaxed_in": "r²SCAN", "starting_structure": "a calculated one from the Alexandria database", "slab": {"atoms": 40, "thickness_A": 11.5, "surface_cell": {"a": 5.61, "b": 10.15, "gamma": 74.5}}}, "values": {"surface_energy_J_per_m2": 0.82, "work_function_eV": 4.44, "tensile_surface_stress_averaged_over_directions_N_per_m": 2.6, "outer_atoms_move_out_from_slab_middle_A": {"Zn": 0.11, "Ag": 0.04, "Mg": 0.24}}, "ground_state": {"method": "r²SCAN", "program": "dft", "energy_above_hull_meV_per_atom": 35, "magnetic_order": "none"}, "run_times": {"this_property": ["The learned potential PET-OMat, first guess at the structure, which DFT may not use (8 atoms): 9 s on 4 vCPUs (Intel Xeon).", "The learned potential PET-OMat, screening and relaxations of candidate slabs, 3 runs (at most 112 atoms): from 50 s (1 face) to 3.6 min (14 faces) on 16 vCPUs (AMD EPYC), summing to 5.3 min.", "r²SCAN relaxation in a fixed cell, 6 runs (cell with vacuum): from 31 s (16 atoms, 90 k-points, 4 steps) to 89 s (48 atoms, 25 k-points, 4 steps) on 16 vCPUs, summing to 5.5 min.", "r²SCAN single point, 11 runs: from 15 s (16 atoms, 196 k-points, cell with vacuum) to 5.0 min (48 atoms, 49 k-points, cell with vacuum) on 16 vCPUs, summing to 12 min.", "Together these used 6.2 vCPU-hours.", "These runs were for 6 cuts of its faces together."]}}